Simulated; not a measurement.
{"formula": "CsIrTe2", "space_group": "R3m", "property": "effective masses", "method": {"name": "r²SCAN+rVV10 without spin–orbit coupling or phonons, as the bare bands' conductivity masses, averaged over each edge's carriers at 300 K", "program": "The DFT code and BoltzTraP2 26.3.1", "known_error": "In our tests against HSE06 with spin–orbit coupling, r²SCAN's mean masses were 8% off for the electrons of 12 semiconductors and 13% off for the holes of nine, which were mostly too light."}, "notes": ["A carrier's mass is the harmonic mean over directions.", "The distance to the next band is the least at one k-point, among the states within 0.1 eV of the edge.", "Spin–orbit coupling on its heavy atoms can change the masses markedly.", "Coordinates of k are in the reciprocal axes of the conventional cell.", "The remaining notes are on the crystal's structure and ground state.", "Without spin–orbit coupling, a narrow gap in r²SCAN+rVV10 of a compound of Sb, Te, Hg or Tl can be too wide as well as too narrow.", "With spin–orbit coupling a gap in r²SCAN+rVV10 is usually too narrow, so it needn't be nearer the real one than the gap without."], "caution": "Some of these results are doubtful; see the notes after them.", "values": {"electron_mass_mₑ": 0.36, "electron_masses_by_direction_mₑ": {"in the ab plane": 0.3, "along c": 0.58}, "electron_density_of_states_mass_mₑ": 1.2, "effective_density_of_conduction_states_at_300_K_per_cm3": 3.4e+19, "conduction_bottom_at": "near k = (0, 0.23, 0.92)", "distance_to_the_next_conduction_band_eV": 0.68, "hole_mass_mₑ": 1.2, "hole_masses_by_direction_mₑ": {"in the ab plane": 0.87, "along c": 4.0}, "hole_density_of_states_mass_mₑ": 5.5, "effective_density_of_valence_states_at_300_K_per_cm3": 3.3e+20, "valence_top_at": "near k = (0, 0.13, 0.99)", "distance_to_the_next_valence_band_eV": 0.18}, "structure": {"cell": {"a": 4.127, "c": 24.722}, "sites": [["Cs", "3a", 0, 0, 0], ["Ir", "3a", 0, 0, 0.1683], ["Te", "3a", 0, 0, 0.5527], ["Te", "3a", 0, 0, 0.7834]], "relaxed_in": "r²SCAN+rVV10", "starting_structure": "a calculated one from the Alexandria database"}, "ground_state": {"method": "r²SCAN+rVV10", "program": "dft", "energy_above_hull_meV_per_atom": 59, "magnetic_order": "none"}, "notes_on_the_results": {"notes": ["HSE06 puts the valence top near k = (0, 0.14, 0.5), so the holes' masses may differ from these."]}, "run_times": {"this_property": ["r²SCAN+rVV10 single point with band energies, 7 runs (4 atoms, 100 k-points): from 8 s (bands at 2 k-points) to 43 s (bands at 320 k-points) on 4 vCPUs (Intel Xeon), summing to 2.7 min.", "BoltzTraP2, band interpolation and Boltzmann transport (4 atoms, 4 bands, 785 irreducible k-points): 27 s on 4 vCPUs (Intel Xeon).", "Together these used 12 vCPU-minutes."]}}